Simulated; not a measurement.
{"formula": "Rb2AuTaS4", "space_group": "Fddd", "property": "spin–orbit splittings at the band edges", "method": {"name": "r²SCAN with spin–orbit coupling", "program": "dft", "known_error": "In our tests on 11 semiconductors with no atom heavier than tellurium, r²SCAN's split-off energies were typically 5% under the measured ones (in Carrier and Wei, arXiv:cond-mat/0403409), while its gaps are usually too narrow, and its spin splittings have had only one test against measurement (Sakano et al., arXiv:1205.3005)."}, "notes": ["The bands, and so the gap, were made self-consistent with spin–orbit coupling, with no atom moved.", "The crystal has an inversion, which with time reversal keeps every level twofold, so no band's spins are split.", "Coordinates of k are in the reciprocal axes of the conventional cell.", "The remaining notes are on the crystal's structure and ground state.", "The gap in r²SCAN+rVV10 is typically 20 to 30% too narrow, by our tests."], "structure": {"origin_choice": 2, "cell": {"a": 5.78, "b": 13.448, "c": 23.487}, "sites": [["Rb", "16g", 0.125, 0.125, 0.3017], ["Au", "8a", 0.125, 0.125, 0.125], ["Ta", "8b", 0.125, 0.125, 0.625], ["S", "32h", 0.0962, 0.2727, 0.8185]], "relaxed_in": "r²SCAN+rVV10", "starting_structure": "a calculated one from the Alexandria database"}, "values": {"r²SCAN_gap_without_the_coupling_eV": 2.13, "r²SCAN_gap_with_the_coupling_eV": 2.1, "valence_top_at": "near k = (0.56, 0.02, 0.02)", "conduction_bottom_at": "Γ", "valence_spin_splitting_meV": 0, "valence_spin_splitting_coefficient_α_eV_Å": 0, "conduction_spin_splitting_meV": 0, "conduction_spin_splitting_coefficient_α_eV_Å": 0}, "ground_state": {"method": "r²SCAN+rVV10", "program": "dft", "energy_above_hull_meV_per_atom": 41, "magnetic_order": "none"}, "notes_on_the_results": {"notes": ["Without the coupling, neither edge is a threefold level that lies clear of the other bands, so no split-off energy is given."]}, "run_times": {"this_property": ["r²SCAN single point, 2 runs (16 atoms): 33 s (20 k-points) and 66 s (120 k-points) on 4 vCPUs (Intel Xeon).", "r²SCAN single point with band energies, 3 runs (16 atoms, 20 k-points): from 15 s (bands at 61 k-points) to 22 s (bands at 63 k-points) on 16 vCPUs (Intel Xeon), summing to 54 s.", "r²SCAN+SOC single point with band energies (16 atoms, 20 k-points, with a search for the band edges over many further k-points): 28 s on 16 vCPUs (Intel Xeon).", "Together these used 28 vCPU-minutes."]}}